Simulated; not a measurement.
{"formula": "CrPTeS3", "space_group": "C2/m", "property": "refractive index and optical absorption", "method": {"name": "r²SCAN+rVV10 by independent particles, moved to HSE06's gap, without excitons, local fields, phonons or spin–orbit coupling", "program": "dft", "known_error": "We have no test on magnets, and in our tests on 54 other crystals with direct gaps over 1.2 eV, it missed the refractive index measured below the gap by 3% on average."}, "notes": ["In a magnet one shift for all transitions is crude, and those within an ion's own shell, which colour many such crystals, are missing. Its magnetic order, with its orbitals, has less symmetry than the given structure, and so adds to any difference between polarisations. Domains, or warmth, would average that part out. Local fields would lower the index and the absorption most for light polarised perpendicular to its layers. In our tests on four layered semiconductors, that index less the one within the layers was 0.2 to 0.6 too high, so a large birefringence may be half the real one, and a small one many times too small or of the wrong sign. If p, d or f levels of Te form a band edge, spin–orbit coupling mixes them, which can brighten a weak or forbidden transition, though not one that parity forbids, and can shrink the spread between polarisations.", "HSE06 can open a false gap in a magnetic chalcogenide, pnictide or intermetallic compound of V, Cr, Fe, Co or Ni that is really a metal, or make a real gap far too wide: in one of our tests three times the measured one.", "The onsets share the error of HSE06's gap. In our tests on 44 magnetic insulators of 3d metals, HSE06 missed the measured gap, mostly an edge of absorption, by 0.7 eV on average, and was usually too wide.", "The remaining notes are on the crystal's structure and ground state.", "Without a U, the gap in r²SCAN+rVV10 of a compound with moments on an open d shell can be several times too narrow.", "r²SCAN+rVV10 can choose the wrong magnetic order, or give one to a crystal that really has none."], "caution": "Some of these results are doubtful; see the notes after them.", "structure": {"cell": {"a": 11.77, "b": 7.607, "c": 6.243, "beta": 90.88}, "sites": [["Cr", "4g", 0, 0.2287, 0], ["P", "4i", 0.1939, 0, 0.1565], ["Te", "4i", 0.4033, 0, 0.222], ["S", "4i", 0.1222, 0, 0.8485], ["S", "8j", 0.1356, 0.2253, 0.2884]], "relaxed_in": "r²SCAN+rVV10", "starting_structure": "a calculated one from the Open Quantum Materials Database"}, "values": {"refractive_index_at_long_wavelengths": 2.79, "electronic_permittivity": 7.76, "refractive_index_at_589_nm": 3.33, "refractive_index_at_589_nm_by_polarisation": {"along c": 2.76, "at 3° from b": 3.42, "nearly perpendicular to the bc plane": 3.74}, "birefringence_at_long_wavelengths": 0.542, "birefringence_at_589_nm": 0.978, "abbe_number": null, "onset_of_direct_absorption_at_1_per_μm_eV": 2.03, "onset_above_band_gap_eV": 0.46, "onset_of_direct_absorption_at_10_per_μm_eV": 2.43, "direct_absorption_at_589_nm_per_μm": 2.1, "efficiency_of_an_ideal_solar_cell_0.5_μm_thick_by_direct_absorption_percent": 16.0}, "ground_state": {"method": "r²SCAN+rVV10", "program": "dft", "energy_above_hull_meV_per_atom": 70, "magnetic_order": "antiferromagnetic"}, "notes_on_the_results": {"notes": ["Every transition is moved up by 0.56 eV, which makes the least direct gap 1.97 eV, as in HSE06. The band gap in HSE06 is 1.57 eV, and without phonons nothing is absorbed between the two.", "The transition across r²SCAN+rVV10's least direct gap is forbidden or nearly so: its Kane energy 2|p|²/m is under 0.01 eV. The first transition at that point whose mean Kane energy is 1 eV or more lies 1.50 eV higher.", "Some polarisation reaches 1 per μm at 2.01 eV, and at 2.23 eV all of them do, a spread of 0.22 eV. The first polarisation lies at 29° from a and the last at 15° from c, 73° apart.", "Up to 9 eV, the mean ε₂, smoothed by 0.1 eV, has peaks of 7.3 at 3.1 eV, 7.9 at 4.2 eV and 6.1 at 8.0 eV.", "Light of 589 nm lies above the direct gap, so the index there is the real part of a complex one, which we haven't tested and which can change fast with the wavelength. The mean index rises by 0.5057 from 656 to 486 nm, for an Abbe number of 4.6, which doesn't count, since the crystal absorbs at or near those wavelengths.", "Sunlight (AM1.5G) offers 26.4 mA/cm² above the band gap of 1.57 eV, of which a film 500 nm thick on a mirror, with no reflection at its front, absorbs 13.8 by direct transitions. With only the radiative loss of a perfect absorber with that gap, a film's efficiency would be 16.0%. With so indirect a gap a real film also absorbs with a phonon's help, as silicon does, and could be far more efficient."]}, "run_times": {"this_property": ["HSE06 single point with band energies (24 atoms, 18 k-points, bands at 8 k-points, spin-polarised): 52 s on 32 vCPUs (AMD EPYC).", "PBEsol+U single point (24 atoms, 4 k-points, spin-polarised): 10 s on 4 vCPUs (AMD EPYC).", "HSE06 single point (24 atoms, 18 k-points, spin-polarised): 2.0 min on 32 vCPUs (Intel Xeon).", "r²SCAN+rVV10 single point with independent-particle optics (24 atoms, 108 k-points, 230 bands, k·p interpolation between the k-points, spin-polarised): 3.1 min on 16 vCPUs (AMD EPYC).", "r²SCAN+rVV10 single point with independent-particle optics (24 atoms, 108 k-points, 1 k-point for the optics, 55 empty bands, spin-polarised): 2.6 min on 16 vCPUs (AMD EPYC).", "Together these used 3.0 vCPU-hours."]}}